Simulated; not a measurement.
{"material": "amorphous Al₇₇Ge₁₃B₁₀ oxide", "family": "silicate glasses and oxynitrides", "design": {"base": "Al", "second": "B", "second_percent": 10, "third": "Ge", "third_percent": 13, "fourth": null, "fourth_percent": 0, "nitrogen": 0}, "nominal_atomic_percent": {"Al": 30.02, "B": 3.9, "Ge": 5.07, "O": 61.01}, "method": "One cell of this glass, which learned potentials quenched from the melt and DFT then relaxed. One cell's values scatter about the glass's. Springs kept the hot anions from pairing. So fast a quench leaves more disorder than a real glass has, and the composition may really crystallise or unmix. VASP then calculated the cells in r²SCAN+rVV10 at one k-point, without spin. A cell counts as relaxed if no force is over 0.15 eV/Å. A learned potential proposes how the ions follow a strain or a field, and directions in which it slides are pinned. That can leave one cell's modulus a fifth too high. The moduli are Voigt's averages, an upper bound. Neighbours are counted within 1.32 times the cation's usual distance to its three nearest anions, and their means are over the cations. The mean bond length averages each kind of bond's median. The formation energy is from the elements' crystals and molecules, whose runs had their own cutoff and k-meshes, with no correction. The electrons' responses are plain r²SCAN's. The spectrum is of independent electrons on a finer mesh, with the empty bands raised by HSE06's shift. Tauc's line is fitted where α is 30,000 to 200,000 per cm, and no gap is given where it ends well below the cells' lowest transitions. The index is at 633 nm, from ε∞ in a finite field, with that spectrum's dispersion.", "check_against_measurements": {"summary": "Against measurements on dense films and bulk glasses of oxides and oxynitrides, this method's mean error, and its root-mean-square error in a change, were: density 1% low and 5% (45 cases); Young's modulus 18% low and 21% (29 cases); index 1% high and 3% (34 cases); dielectric constant κ 3% low and 37% (76 cases); Tauc gap 13% low and 23% (31 cases, and 1 with no value). Over amorphous materials of all sorts, they were 1% high and 2% for 50 bond lengths, and 1% high and 13% for 53 coordination numbers. No formation energy or thermal conductivity was compared.", "properties": {"density": {"bar": "met", "least_change_taken_as_resolved": "12%"}, "Young's modulus": {"bar": "missed, with an error in a change of 21% (23% among films), against a bar of 11% and 64% for predicting no change", "least_change_taken_as_resolved": "26%"}, "refractive index": {"bar": "missed, with an error in a change of 4.1% among films, against a bar of 3.5% and 19% for predicting no change", "least_change_taken_as_resolved": "7%"}, "dielectric constant κ": {"bar": "missed, with an error in a change of 37% (45% among films), against a bar of 15% and 90% for predicting no change", "least_change_taken_as_resolved": "57%"}, "Tauc gap": {"bar": "missed, with an error in a change of 23%, against a bar of 9% and 39% for predicting no change", "least_change_taken_as_resolved": "26%"}, "mean bond length": {"bar": "missed, with an error in a change of 2.7% among films, against a bar of 2% and 22% for predicting no change", "least_change_taken_as_resolved": "4%"}, "mean coordination number": {"bar": "missed, with an error in a change of 13% (15% among films), against a bar of 10% and 69% for predicting no change", "least_change_taken_as_resolved": "17%"}}}, "atoms_in_the_cell": {"Al": 30, "B": 4, "Ge": 5, "O": 61}, "density_g_per_cm3": 3.254, "youngs_modulus_gpa": 131.024, "mean_coordination": 4.462, "mean_bond_length_angstrom": 1.779, "formation_energy_ev_per_atom": -2.934, "bulk_modulus_gpa": 85.357, "shear_modulus_gpa": 52.655, "failures": [], "structure_from_the_learned_potential": {"cubic_cell_side_angstrom": 10.378, "positions_angstrom": {"Al": [[0.597, 3.369, 7.292], [8.48, 2.673, 5.299], [7.659, 9.302, 9.394], [6.383, 7.133, 0.412], [2.777, 8.749, 0.977], [0.65, 1.452, 9.606], [1.911, 5.79, 4.713], [7.4, 6.566, 8.013], [6.074, 3.96, 4.413], [6.348, 1.523, 10.195], [6.804, 1.593, 3.104], [2.912, 8.293, 6.313], [5.921, 9.666, 1.745], [3.611, 2.459, 8.649], [0.287, 6.552, 7.427], [3.459, 3.022, 5.875], [9.627, 7.447, 10.264], [9.097, 5.317, 5.618], [4.889, 5.948, 5.613], [5.965, 1.4, 6.246], [0.048, 9.9, 0.946], [5.179, 4.977, 9.67], [4.532, 8.371, 9.06], [8.562, 1.797, 8.12], [1.38, 8.898, 8.511], [10.229, 2.994, 1.362], [10.124, 1.022, 3.6], [6.05, 8.425, 6.554], [2.177, 3.251, 2.966], [0.786, 8.595, 3.924]], "B": [[0.479, 4.712, 9.68], [6.627, 9.536, 4.593], [7.258, 3.883, 9.008], [8.834, 8.28, 4.99]], "Ge": [[1.421, 6.356, 1.641], [3.285, 1.045, 0.836], [6.884, 6.954, 3.538], [1.936, 0.414, 5.619], [7.321, 4.537, 1.738]], "O": [[7.904, 6.906, 9.838], [10.33, 9.802, 2.872], [8.435, 3.45, 8.61], [10.269, 7.778, 8.674], [5.076, 6.791, 9.546], [6.045, 5.389, 0.858], [2.28, 9.182, 4.769], [10.128, 8.387, 5.315], [10.313, 1.866, 8.04], [6.028, 8.995, 10.174], [6.011, 8.191, 4.635], [6.077, 10.084, 5.861], [8.869, 6.104, 7.178], [6.677, 0.923, 1.402], [6.407, 3.39, 2.703], [8.842, 9.081, 0.322], [0.5, 5.804, 5.747], [4.439, 8.57, 7.295], [0.327, 0.904, 5.24], [3.333, 2.317, 2.03], [4.19, 9.828, 1.469], [6.633, 5.0, 8.547], [8.068, 9.37, 4.759], [7.992, 5.95, 2.526], [1.231, 6.912, 3.427], [0.533, 10.075, 9.491], [7.542, 0.709, 9.093], [3.069, 1.541, 4.966], [1.834, 7.482, 7.398], [0.606, 2.407, 2.887], [4.642, 1.306, 9.928], [3.847, 4.066, 9.243], [2.515, 4.11, 4.502], [3.321, 6.711, 5.407], [2.374, 1.663, 9.72], [7.704, 1.764, 6.603], [1.434, 4.643, 2.09], [8.328, 6.981, 4.739], [6.293, 10.249, 3.432], [5.692, 5.727, 4.0], [1.893, 10.266, 1.297], [6.034, 2.177, 4.674], [6.473, 3.232, 9.933], [8.504, 1.738, 3.772], [3.006, 7.059, 1.406], [2.308, 2.998, 7.224], [9.845, 3.562, 5.958], [2.163, 9.959, 7.149], [6.084, 6.627, 6.685], [0.248, 5.816, 0.128], [8.688, 3.71, 1.211], [10.025, 1.326, 0.731], [0.594, 7.973, 1.078], [0.579, 4.903, 8.317], [4.807, 4.205, 5.704], [7.735, 4.275, 5.008], [7.289, 8.454, 7.856], [6.397, 7.926, 2.045], [2.92, 8.763, 9.582], [0.583, 3.46, 10.17], [4.644, 2.022, 7.191]]}}, "structure_relaxed_by_dft": {"cubic_cell_side_angstrom": 10.38, "positions_angstrom": {"Al": [[0.601, 3.367, 7.285], [8.485, 2.679, 5.295], [7.661, 9.307, 9.394], [6.379, 7.141, 0.411], [2.782, 8.751, 0.989], [0.649, 1.453, 9.607], [1.911, 5.79, 4.715], [7.402, 6.568, 8.007], [6.074, 3.96, 4.409], [6.346, 1.523, 10.196], [6.809, 1.596, 3.102], [2.909, 8.29, 6.319], [5.926, 9.67, 1.756], [3.615, 2.452, 8.652], [0.287, 6.549, 7.431], [3.463, 3.02, 5.875], [9.617, 7.447, 10.266], [9.103, 5.326, 5.61], [4.885, 5.948, 5.615], [5.968, 1.405, 6.25], [0.046, 9.898, 0.945], [5.169, 4.989, 9.677], [4.526, 8.382, 9.066], [8.565, 1.797, 8.116], [1.377, 8.896, 8.518], [10.244, 3.001, 1.365], [10.129, 1.024, 3.594], [6.042, 8.426, 6.557], [2.183, 3.26, 2.96], [0.795, 8.599, 3.922]], "B": [[0.476, 4.709, 9.677], [6.639, 9.545, 4.605], [7.258, 3.886, 9.016], [8.849, 8.29, 4.998]], "Ge": [[1.409, 6.359, 1.643], [3.285, 1.037, 0.833], [6.892, 6.958, 3.542], [1.943, 0.413, 5.623], [7.323, 4.539, 1.729]], "O": [[7.899, 6.91, 9.838], [10.327, 9.8, 2.874], [8.433, 3.448, 8.611], [10.262, 7.78, 8.675], [5.066, 6.801, 9.554], [6.041, 5.398, 0.857], [2.285, 9.178, 4.772], [10.146, 8.396, 5.321], [10.315, 1.867, 8.041], [6.028, 8.999, 10.173], [6.024, 8.191, 4.646], [6.076, 10.091, 5.873], [8.871, 6.105, 7.176], [6.674, 0.926, 1.403], [6.413, 3.39, 2.701], [8.837, 9.086, 0.325], [0.503, 5.808, 5.749], [4.432, 8.569, 7.302], [0.332, 0.906, 5.234], [3.334, 2.325, 2.019], [4.196, 9.828, 1.474], [6.63, 5.008, 8.557], [8.08, 9.383, 4.778], [7.997, 5.952, 2.524], [1.229, 6.913, 3.43], [0.532, 10.076, 9.498], [7.543, 0.712, 9.096], [3.092, 1.532, 4.973], [1.832, 7.481, 7.408], [0.615, 2.406, 2.886], [4.645, 1.299, 9.923], [3.853, 4.062, 9.235], [2.514, 4.111, 4.5], [3.316, 6.709, 5.413], [2.374, 1.657, 9.715], [7.707, 1.772, 6.6], [1.417, 4.637, 2.082], [8.346, 6.983, 4.738], [6.304, 10.254, 3.438], [5.692, 5.726, 4.004], [1.889, 10.26, 1.31], [6.044, 2.177, 4.676], [6.478, 3.235, 9.952], [8.513, 1.747, 3.767], [3.005, 7.059, 1.413], [2.308, 2.994, 7.22], [9.85, 3.565, 5.953], [2.157, 9.956, 7.155], [6.078, 6.626, 6.69], [0.23, 5.813, 0.122], [8.703, 3.72, 1.206], [10.036, 1.328, 0.736], [0.581, 7.969, 1.074], [0.582, 4.9, 8.309], [4.805, 4.202, 5.699], [7.739, 4.281, 5.004], [7.286, 8.456, 7.859], [6.402, 7.932, 2.043], [2.914, 8.766, 9.593], [0.587, 3.453, 10.166], [4.65, 2.023, 7.2]]}}, "run_times": ["melt and quench on the learned potential PET-MAD-S 1.6 (with VASP's single points, to correct its pressure), 6 runs (100 atoms): 6,679 to 8,645 s each on 4 vCPUs (AMD EPYC).", "r²SCAN+rVV10 relaxation in VASP, 6 runs (100 atoms): 539 to 901 s each on 16 vCPUs (AMD EPYC).", "r²SCAN response to a field in VASP, 4 runs (100 atoms): 999 to 1,650 s each on 16 vCPUs (AMD EPYC, Intel Xeon).", "r²SCAN+rVV10 force constants in VASP, 4 runs (100 atoms): 632 to 1,052 s each on 16 vCPUs (AMD EPYC, Intel Xeon).", "r²SCAN+rVV10 elastic constants in VASP, 6 runs (100 atoms): 1,054 to 1,746 s each on 16 vCPUs (AMD EPYC, Intel Xeon).", "HSE06 levels in VASP, 4 runs (100 atoms): 92 to 203 s each on 16 vCPUs (AMD EPYC, Intel Xeon).", "r²SCAN optical spectrum in VASP, 4 runs (100 atoms): 380 to 734 s each on 16 vCPUs (AMD EPYC, Intel Xeon)."]}